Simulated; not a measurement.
{"property": "how strain changes a hop's barrier", "host": "zinc-blende ZnTe", "formula": "ZnTe", "defect": "an interstitial Pd", "symbol": "Pd_i", "charges": [0], "method": "Plane-wave PAW DFT, as the runs below name it.", "no_result": "The saddle search stopped at step 6 on a point that it couldn't confirm as either a saddle or a minimum.", "run_times": ["r²SCAN relaxation and search for lower states of the perfect supercell, in the DFT code (256 atoms): 494 s on 32 vCPUs (AMD EPYC).", "r²SCAN relaxation and search for lower states, in the DFT code (257 atoms): 935 s on 32 vCPUs (AMD EPYC 9755).", "r²SCAN relaxations and searches for lower states under strain of the perfect supercell, in the DFT code, 4 runs (256 atoms): 1,006 to 2,135 s each on 32 vCPUs (AMD EPYC 9755).", "r²SCAN relaxations and searches for lower states under strain, in the DFT code (257 atoms): 7,882 s on 32 vCPUs (AMD EPYC 9755).", "r²SCAN saddle search and search for lower states, in the DFT code, 2 runs: 2,290 to 2,326 s each on 32 vCPUs (AMD EPYC 9755)."]}